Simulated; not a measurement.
{"formula": "(N2H6)2(N2H5)2(P6O18)", "space_group": "P-1", "property": "Bader charges", "method": {"name": "r²SCAN+rVV10, with Bader's analysis of the density", "program": "our DFT code", "known_error": "In our tests on over 100 crystals, our DFT code's and VASP's mean charges of an element differed by 0.01 e in the median, and by about 0.3 e at most, in perchlorates, where our DFT code's match a calculation with all the electrons."}, "notes": ["Sites are numbered by element in the order of the structure's list, and are given only where an element's atoms differ by 0.05 e or more.", "A Bader charge is not an oxidation state: in a salt it's usually smaller, and in an alloy it also counts how the atoms share the space.", "Our own script averages the atoms' charges, and gives any maximum of the density on a bond between two like atoms of a non-metal or metalloid to those atoms.", "The remaining notes are on the crystal's structure and ground state.", "In a crystal of molecules, the gap in r²SCAN+rVV10 was typically 35 to 45% narrower than by G₀W₀ in our tests."], "structure": {"cell": {"a": 7.857, "b": 8.075, "c": 8.433, "alpha": 78.31, "beta": 74.61, "gamma": 86.36}, "sites": [["P", "2i", 0.0383, 0.1893, 0.1487], ["P", "2i", 0.1616, 0.7109, 0.5385], ["P", "2i", 0.3064, 0.0051, 0.3026], ["O", "2i", 0.0011, 0.2908, 0.2996], ["O", "2i", 0.0911, 0.6661, 0.4054], ["O", "2i", 0.1285, 0.878, 0.8648], ["O", "2i", 0.1476, 0.0253, 0.2129], ["O", "2i", 0.1539, 0.2992, 0.0008], ["O", "2i", 0.2098, 0.9109, 0.4902], ["O", "2i", 0.3135, 0.6127, 0.5854], ["O", "2i", 0.3628, 0.1725, 0.3159], ["O", "2i", 0.4403, 0.8877, 0.2207], ["N", "2i", 0.1818, 0.2135, 0.7093], ["N", "2i", 0.3275, 0.5495, 0.1126], ["N", "2i", 0.3447, 0.2814, 0.5973], ["N", "2i", 0.3921, 0.7005, 0.9915], ["H", "2i", 0.0741, 0.2565, 0.6565], ["H", "2i", 0.1647, 0.2543, 0.825], ["H", "2i", 0.1861, 0.0818, 0.7377], ["H", "2i", 0.2433, 0.5877, 0.2141], ["H", "2i", 0.2555, 0.4856, 0.0602], ["H", "2i", 0.2968, 0.7652, 0.9366], ["H", "2i", 0.3388, 0.4151, 0.5839], ["H", "2i", 0.3618, 0.2445, 0.4808], ["H", "2i", 0.4353, 0.7802, 0.0541], ["H", "2i", 0.4457, 0.2315, 0.6528], ["H", "2i", 0.4963, 0.6669, 0.9002]], "relaxed_in": "r²SCAN+rVV10", "starting_structure": "a measured one from the Crystallography Open Database"}, "values": {"mean_charges_e": {"P": 3.86, "O": -1.56, "N": -0.83, "H": 0.52}, "charges_of_unlike_sites_e": {"O1": -1.61, "O2": -1.53, "O3": -1.53, "O4": -1.61, "O5": -1.53, "O6": -1.61, "O7": -1.53, "O8": -1.53, "O9": -1.54, "N1": -0.86, "N2": -0.77, "N3": -0.85, "N4": -0.84, "H1": 0.56, "H2": 0.56, "H3": 0.53, "H4": 0.46, "H5": 0.45, "H6": 0.52, "H7": 0.56, "H8": 0.56, "H9": 0.51, "H10": 0.54, "H11": 0.51}, "mean_basin_volumes_Å3": {"P": 2.9, "O": 17.6, "N": 13.6, "H": 2.4}}, "ground_state": {"method": "r²SCAN+rVV10", "program": "our DFT code", "energy_above_hull_meV_per_atom": 108, "magnetic_order": "none"}, "run_times": {"this_property": ["Our DFT code, r²SCAN+rVV10 single point with Bader charges (54 atoms, 96 k-points): 77 s on 16 vCPUs (Intel Xeon)."]}}